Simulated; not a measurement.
{"formula": "Dy4GaSbS9", "space_group": "Aea2", "property": "Mössbauer parameters", "of": {"nucleus": "121Sb"}, "method": {"name": "r²SCAN", "program": "our DFT code", "known_error": "In our tests its isomer shifts missed 16 measured ones by 0.5 mm/s on average, and its quadrupole couplings missed 83 measured ones of various elements, three of them Sb's, by 10% in the median."}, "notes": ["The parameters are for atoms at rest. Velocities are for the γ ray of 37.13 keV. The coupling is eQVzz, for the ground level's tabulated quadrupole moment Q of −543 mb (Stone, IAEA, INDC(NDS)-0833, 2021).", "The isomer shift is against InSb, from the density at the nucleus by a straight line that is fitted to the measured shifts of 16 sites. In our tests that line put InSb itself at +0.47 mm/s, and not at zero. How well it ranks similar crystals hasn't been tested. Any hyperfine field from the 4f moments of Dy is left out.", "Spin–orbit coupling is left out, which can move the gradients at and beside Sb. In our tests it moved some heavy elements' by next to nothing, and Bi's in Bi₂Se₃ by over half.", "The remaining notes are on the crystal's structure and ground state.", "Dy is calculated as trivalent, with its 4f electrons held in the core, so their moment and levels are left out. Its PAW file is pslibrary's, regenerated with an added f projector that was set by agreement with VASP.", "The gap in r²SCAN is usually too narrow, but the 4f levels that are left out, above all Pr's and Tb's, can really lie inside a wide gap, and make the real one narrower still.", "The ground state's values with spin–orbit coupling are our DFT code's without it, plus the changes that VASP finds in r²SCAN, since our DFT code can't add it with our PAW files that hold 4f electrons in the core."], "structure": {"cell": {"a": 13.488, "b": 13.842, "c": 14.099}, "sites": [["Dy", "8b", 0.0995, 0.1716, 0], ["Dy", "8b", 0.1039, 0.1093, 0.4534], ["Dy", "8b", 0.1865, 0.1659, 0.719], ["Dy", "8b", 0.1883, 0.3902, 0.4919], ["Ga", "8b", 0.0903, 0.3947, 0.2272], ["Sb", "8b", 0.1141, 0.4204, 0.7634], ["S", "4a", 0, 0, 0.0081], ["S", "4a", 0, 0, 0.6341], ["S", "8b", 0.014, 0.1928, 0.8197], ["S", "8b", 0.0695, 0.254, 0.575], ["S", "8b", 0.0819, 0.0945, 0.257], ["S", "8b", 0.0996, 0.4093, 0.9366], ["S", "8b", 0.1886, 0.3005, 0.1322], ["S", "8b", 0.1968, 0.4866, 0.316], ["S", "8b", 0.2442, 0.2321, 0.3873], ["S", "8b", 0.2464, 0.0578, 0.0713]], "relaxed_in": "r²SCAN", "starting_structure": "a measured one from the Crystallography Open Database"}, "values": {"sites": {"Sb": {"isomer_shift_mm_per_s": -4.57, "quadrupole_coupling_mm_per_s": 11.19, "Vzz_1e21_V_per_m2": -25.5, "asymmetry": 0.65, "Vzz_axis": "at 41° to its shortest bond (to S)"}}}, "ground_state": {"method": "r²SCAN", "program": "our DFT code", "energy_above_hull_meV_per_atom": 0, "magnetic_order_without_4f_moments": "none"}, "notes_on_the_results": {"notes": ["By Löwdin's projections, Sb's valence shell holds 1.79 s and 2.42 p electrons, of which the p orbital along the axis of Vzz holds 0.96 electrons, and the two across it 0.73 each on average. These counts move charge from anions to cations, so they compare only between sites with like neighbours, and to about 0.03 electron. In our tests such counts followed large changes of a gradient, but not always those of about 10%. In a few test crystals an s electron was worth about −19 mm/s of shift, and a p electron +1."]}, "run_times": {"this_property": ["Our DFT code, r²SCAN single point with electric field gradients (60 atoms, 32 k-points): 99 s on 16 vCPUs (Intel Xeon).", "Our DFT code, r²SCAN single point (60 atoms, 32 k-points): 87 s on 16 vCPUs (AMD EPYC).", "Together these used 50 vCPU-minutes."]}}